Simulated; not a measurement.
{"series": "Sharp joins of Ir and Ru", "what_changes": "their faces or their orientation, and with those the strains of the match", "about": "These values are gathered from the members' own records, and the series may have further members that aren't given here. A pair of members is compared in the methods that have both. The methods disagree on it if two put it in opposite orders, each by more than any stated margin, and it's otherwise too close to tell if one is within that margin. Signs are counted likewise. A percentage is null where the mean size is within the margin. Agreement between methods doesn't show that they're right.", "quantities": [{"quantity": "the specific resistance at 300 K, in fΩ m²", "methods_and_checks": ["Landauer transmission at zero bias between perfect leads, by plane-wave DFT, with every method on one structure. The value is 1/G − (1/G₁ + 1/G₂)/2, where G₁ and G₂ are the ballistic conductances of the two leads alone. This method missed its lab check. On sharp joins of 27 pairs of elemental metals, the main method differed from the resistances measured in cold, mostly sputtered multilayers by a factor of 1.8 on average, with 16 too high, and several off by over threefold. A magnet counted by a quarter of the sum of its two spins' resistances. Without the 4 pairs that mix most in those samples the mean factor was 1.6. Where two pairs' measurements differ by over 75%, it ordered them rightly 83% of the time. Through a layer of h-BN it was many orders of magnitude under the one measurement, whose transferred sheet may not have been in clean contact. We found no usable measurement for a conducting liner, a residue or a compound's join."], "members": [{"member": "Ru(0001) | Ir(111)", "note": "4:4 cells of Ru:Ir, with their closest rows 0° apart and strains of up to 0.3%. Other forms, in r²SCAN: 0.321 (0.03 J/m² higher).", "r²SCAN": 0.307, "PBEsol": 0.305, "LAK": 0.32, "PBEsol+SOC": 0.319}, {"member": "Ru(0001) | Ir(111), in a second orientation", "note": "7:7 cells of Ru:Ir, with their closest rows 22° apart and strains of up to 0.3%.", "r²SCAN": 0.667, "PBEsol": 0.658, "LAK": 0.69, "PBEsol+SOC": 0.687}], "agreement": {"margin": 0.02, "all methods": {"on_each_member's_sign": {"agree": 2, "disagree": 0}, "on_each_pair's_order": {"agree": 1, "disagree": 0}}, "PBEsol against r²SCAN": {"on_each_member's_sign": {"agree": 2, "disagree": 0}, "on_each_pair's_order": {"agree": 1, "disagree": 0}, "mean_difference": -0.0055, "mean_absolute_difference_as_percent_of_the_mean_size": 1.1, "mean_absolute_difference_in_changes_between_members_as_percent_of_their_mean_size": 1.9}, "LAK against r²SCAN": {"on_each_member's_sign": {"agree": 2, "disagree": 0}, "on_each_pair's_order": {"agree": 1, "disagree": 0}, "mean_difference": 0.018, "mean_absolute_difference_as_percent_of_the_mean_size": 3.7, "mean_absolute_difference_in_changes_between_members_as_percent_of_their_mean_size": 2.8}, "PBEsol+SOC against r²SCAN": {"on_each_member's_sign": {"agree": 2, "disagree": 0}, "on_each_pair's_order": {"agree": 1, "disagree": 0}, "mean_difference": 0.016, "mean_absolute_difference_as_percent_of_the_mean_size": 3.3, "mean_absolute_difference_in_changes_between_members_as_percent_of_their_mean_size": 2.2}}}, {"quantity": "the work of adhesion (the least, where several interfaces were parted), in J/m²", "methods_and_checks": ["Plane-wave DFT, at 0 K, with the other methods as single points. Works of adhesion missed our lab check, on 12 similar pairs, nearly all with Cu. Clean cells at 0 K differed from the measurements, most of which were made hot, by 99% of their size on average (10 too high)."], "members": [{"member": "Ru(0001) | Ir(111)", "note": "4:4 cells of Ru:Ir, with their closest rows 0° apart and strains of up to 0.3%.", "r²SCAN": 5.5, "PBEsol": 5.86, "RPBE": 4.62}, {"member": "Ru(0001) | Ir(111), in a second orientation", "note": "7:7 cells of Ru:Ir, with their closest rows 22° apart and strains of up to 0.3%.", "r²SCAN": 4.74, "PBEsol": 5.06, "RPBE": 3.94}], "agreement": {"margin": 0.05, "all methods": {"on_each_member's_sign": {"agree": 2, "disagree": 0}, "on_each_pair's_order": {"agree": 1, "disagree": 0}}, "PBEsol against r²SCAN": {"on_each_member's_sign": {"agree": 2, "disagree": 0}, "on_each_pair's_order": {"agree": 1, "disagree": 0}, "mean_difference": 0.34, "mean_absolute_difference_as_percent_of_the_mean_size": 6.6, "mean_absolute_difference_in_changes_between_members_as_percent_of_their_mean_size": 5.3}, "RPBE against r²SCAN": {"on_each_member's_sign": {"agree": 2, "disagree": 0}, "on_each_pair's_order": {"agree": 1, "disagree": 0}, "mean_difference": -0.84, "mean_absolute_difference_as_percent_of_the_mean_size": 16.4, "mean_absolute_difference_in_changes_between_members_as_percent_of_their_mean_size": 10.5}}}]}